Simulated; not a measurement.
{"formula": "Rb2KCrF6", "space_group": "I4/m", "property": "relaxed structure and formation energy", "method": {"name": "r²SCAN+U (U = 1 eV on Cr)", "program": "dft", "known_error": "On oxides and halides with a U in our tests, it missed measured formation enthalpies by 0.03 eV per atom and volumes by 1% on average. Its competing phases and elements may have used any of our builds. Put on one zero, their energies agreed within 0.13 meV per atom in nine of ten, but about one magnetic run in fifty ended in another state."}, "notes": ["A learned potential took the relaxation's first steps, and DFT finished it. No distortion of lower symmetry was looked for, except any that an order of spins or orbitals brings, so the crystal may be unstable against one.", "The hull is built from a list of measured and predicted phases of these elements, in the same method. Most of those were relaxed by a learned potential and then loosely by DFT, which in a few left the potential's cell as it was.", "The energies of the metals with a U, and of O₂, F₂ and Cl₂, each have a shift that is fitted to measured formation enthalpies.", "In our tests on fluorides of Cr and Co, the method favoured the metal's higher valence by about 0.2 eV per metal atom, which bears on the energy above the hull.", "A label such as Rb1 counts that element's sites, in the structure's order.", "The formation energy is relative to bcc Rb, bcc K, Cr's fitted energy and F₂'s fitted energy.", "In our tests on five chlorides and bromides, the gap in r²SCAN with a U was up to 1.5 eV too narrow. We have tested no fluoride, whose gap may be several eV too narrow.", "r²SCAN+U can choose the wrong magnetic order, or give one to a crystal that really has none."], "caution": "Some of these results are doubtful; see the notes after them.", "structure": {"cell": {"a": 13.723, "c": 8.883}, "sites": [["Rb", "4d", 0, 0.5, 0.25], ["Rb", "16i", 0.1062, 0.2124, 0.2255], ["K", "2a", 0, 0, 0], ["K", "8h", 0.237, 0.4129, 0], ["Cr", "2b", 0, 0, 0.5], ["Cr", "8h", 0.0951, 0.6962, 0], ["F", "4e", 0, 0, 0.2846], ["F", "8h", 0.0386, 0.3463, 0], ["F", "8h", 0.0522, 0.8284, 0], ["F", "8h", 0.1375, 0.5648, 0], ["F", "8h", 0.228, 0.7413, 0], ["F", "8h", 0.3743, 0.5624, 0], ["F", "16i", 0.0958, 0.6991, 0.2169]], "relaxed_in": "r²SCAN+U (U = 1 eV on Cr)", "before_relaxation": {"source": "a calculated one from the Materials Project", "space_group": "I4/m", "cell": {"a": 13.641, "c": 8.85}, "sites": [["Rb", "4d", 0, 0.5, 0.25], ["Rb", "16i", 0.1063, 0.2121, 0.2257], ["K", "2a", 0, 0, 0], ["K", "8h", 0.237, 0.4124, 0], ["Cr", "2b", 0, 0, 0.5], ["Cr", "8h", 0.0948, 0.6959, 0], ["F", "4e", 0, 0, 0.284], ["F", "8h", 0.0396, 0.347, 0], ["F", "8h", 0.0517, 0.8285, 0], ["F", "8h", 0.1374, 0.5639, 0], ["F", "8h", 0.2281, 0.7413, 0], ["F", "8h", 0.3738, 0.5629, 0], ["F", "16i", 0.0957, 0.6991, 0.2173]]}}, "values": {"formation_energy_eV_per_atom": -3.132, "energy_above_hull_meV_per_atom": 0, "band_gap_eV": 4.07, "gap_is_direct": true, "least_direct_gap_eV": 4.07, "density_g_per_cm3": 3.73, "volume_Å3_per_atom": 16.73, "magnetic_order": "ferromagnetic", "kind_of_order_is_decided_in_this_method": false, "net_moment_μB_per_formula_unit": 3.0, "dimensions_of_bonding": 3, "is_polar": false, "nearest_neighbours_Å": {"Cr–F": 1.9, "K–F": 2.46, "Rb–F": 2.78}, "neighbours": {"Rb1": "12 F (8 at 3.05 and 4 at 3.11 Å) [RbF₁₂ cuboctahedron]", "Rb2": "11 F at 2.78 to 3.30 Å", "K1": "6 F (4 at 2.46 and 2 at 2.53 Å) [KF₆ octahedron]", "K2": "7 F at 2.49 to 2.87 Å [distorted KF₇ pentagonal bipyramid]", "Cr1 and Cr2": "6 F at 1.90 to 1.93 Å [CrF₆ octahedron]", "F1, F3, F4 and F7": "1 Cr at 1.90 to 1.93 Å, 1 K at 2.46 to 2.57 Å and 4 Rb at 2.97 to 3.30 Å", "F2": "1 Cr at 1.93 Å, 4 Rb (2 at 2.87 and 2 at 3.11 Å) and 1 K at 2.87 Å", "F5": "1 Cr at 1.93 Å, 1 K at 2.55 Å and 4 Rb (2 at 2.90 and 2 at 3.17 Å)", "F6": "1 Cr at 1.93 Å, 2 Rb at 2.78 Å and 2 K at 2.79 and 2.80 Å"}, "shortest_distances_of_other_pairs_Å": {"Rb–Cr": 3.64, "Rb–K": 3.67, "K–Cr": 3.8}, "lowest_mixture_of_other_formulas": [{"formula": "Rb3CrF6", "space_group": "P2_1/c", "share_of_atoms": 0.667, "formation_energy_eV_per_atom": -3.101, "structure_is_by_analogy": true}, {"formula": "K3CrF6", "space_group": "P2_1/c", "share_of_atoms": 0.333, "formation_energy_eV_per_atom": -3.123, "structure_is_by_analogy": true}], "energy_above_that_mixture_meV_per_atom": -24}, "measured": ["Measured on KRb2CrF6 (Fm-3m): volume 17.14 Å³/atom (diffraction)."], "notes_on_the_results": {"notes": ["Another state ties with parallel spins, which are shown by convention.", "The lowest orders that were compared lie within 1 meV per magnetic atom of each other, so in this method the crystal would order only below about 10 K, if at all, unless other pairs of spins couple more strongly.", "Another structure of this formula, a measured one (COD 1532268) in space group Fm-3m, lies 4 meV per atom above the crystal, which counts as a tie, and its volume is about 2% larger.", "The relaxed crystal is itself among the listed phases, one from the Materials Project, and the Materials Project or the COD lists a sample in its space group.", "The magnetic order is undecided, since the lowest states are too close to rank with confidence.", "The gap depends on the order: in r²SCAN+U and on the same k-points, another state, with opposed spins and no net moment, has a gap that is 0.07 eV wider.", "Occupations of the d shells' natural orbitals, out of 1 for each spin, with U = 1 eV on Cr: Cr1, majority 0.98, 0.97 × 2, 0.24 × 2 and minority 0.20, 0.19, 0.09 × 3; Cr2, majority 0.98 × 3, 0.24 × 2 and minority 0.20, 0.19, 0.09 × 3.", "The band gap is direct, at the zone-boundary point k = (1, 0, 0). Both edges of the gap belong to the majority spin. The valence bands are as high at the zone-boundary point k = (0.5, 0, 0.5), to within 0.01 eV. Here k is in the reciprocal axes of the conventional cell."]}, "run_times": {"relaxation_and_ground_state": ["The learned potential PET-OMat, first guess at the structure, which DFT may not use (50 atoms): 11 s on 4 vCPUs (Intel Xeon).", "r²SCAN+U single point, 18 runs (spin-polarised): from 13 s (50 atoms, 3×3×3 k-mesh, light settings) to 43 s (100 atoms, 24 k-points) on 16 vCPUs, summing to 7.1 min.", "r²SCAN+U relaxation (50 atoms, 3×3×3 k-mesh, spin-polarised, 5 steps): 31 s on 16 vCPUs (AMD EPYC).", "r²SCAN+U single point (50 atoms, 3×3×3 k-mesh, light settings): 43 s on 16 vCPUs (AMD EPYC).", "r²SCAN+U single point with band energies, 3 runs (50 atoms, 48 k-points, spin-polarised): from 50 s (bands at 25 k-points) to 55 s (bands at 29 k-points) on 16 vCPUs (AMD EPYC), summing to 2.6 min.", "Together these used 2.9 vCPU-hours."]}}